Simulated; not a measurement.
{"formula": "Na2LiMnAs2", "space_group": "Ibam", "property": "orbital make-up of the electronic states", "method": {"name": "r²SCAN, with Löwdin's projections of the states", "program": "our DFT code", "known_error": "In our tests on 61 crystals, our DFT code and VASP agreed within 0.05 eV on a centre and 1 point on a share nine times in ten, but another choice of orbitals often changes a share by 10 to 60% of itself, and typically moves a centre by 0.1 eV, or by 0.3 for an early metal's d and 0.7 for a metal's p."}, "notes": ["Our DFT code projects the states on free atoms' orbitals, made orthogonal by Löwdin's method, and our own script averages over energy, so counts and shares are approximate.", "A shell's centre is the mean energy of the middle 80% of its filled states, over all its element's atoms, and its marks are the means around their 10% and 90% points. Its count includes its share of the bonds, so a formally empty shell has one too.", "Energies are from the Fermi level, and states are counted down to −12 eV, or −17 for As 4s and As 4p. A shell may have gaps between its marks, so its centre is a mean and needn't be a level. Weight in a distant band can pull a mark far out, and the centre too.", "Densities of states are of both spins, and are converged to about 5%, except beside narrow peaks and in dips. Those at the Fermi level are averaged over about 0.1 eV, so beside a steep edge they take in its tail.", "The rest of the states lies in shells that aren't named, such as most elements' outer s, or in no orbital, as between the atoms. Most metals' empty p shells aren't projected on, so their neighbours' counts and shares take in part of that weight.", "The remaining notes are on the crystal's structure and ground state.", "A non-collinear magnetic order, of which none was calculated, may be lower.", "r²SCAN can give a metal moments that are too large, or that the real one lacks, and can choose the wrong order."], "structure": {"cell": {"a": 5.973, "b": 13.826, "c": 6.019}, "sites": [["Na", "8j", 0.2367, 0.1764, 0], ["Li", "4a", 0, 0, 0.25], ["Mn", "4b", 0.5, 0, 0.25], ["As", "8j", 0.2313, 0.3947, 0]], "relaxed_in": "r²SCAN", "starting_structure": "a calculated one from the Alexandria database"}, "values": {"filled_shells": {"Mn 3d": {"electrons_per_atom": 5.5, "centre_eV": -3.27, "lower_mark_eV": -4.3, "upper_mark_eV": -1.3}, "As 4s": {"electrons_per_atom": 1.7, "centre_eV": -10.42, "lower_mark_eV": -10.9, "upper_mark_eV": -8.2}, "As 4p": {"electrons_per_atom": 4.5, "centre_eV": -2.19, "lower_mark_eV": -3.9, "upper_mark_eV": -0.7}}, "states_at_the_fermi_level_per_eV_per_atom": 0.22, "mean_states_per_eV_per_atom_in_ranges_from_the_fermi_level": {"−1.5 to 0 eV": 0.43, "−0.3 to 0 eV": 0.19, "0 to 0.3 eV": 0.24, "0 to 1.5 eV": 0.27}, "shares_at_the_fermi_level_percent": {"As 4p": 72, "Mn 3d": 18, "As 4s": 1, "the rest": 8}, "states_at_the_fermi_level_per_eV_per_atom_of_its_element": {"Mn 3d": 0.24, "As 4s": 0.01, "As 4p": 0.48}}, "ground_state": {"method": "r²SCAN", "program": "our DFT code", "energy_above_hull_meV_per_atom": 24, "magnetic_order": "ferromagnetic"}, "notes_on_the_results": {"notes": ["Within 1.5 eV of the Fermi level the density of states, per eV and atom and averaged over about 0.1 eV, is highest (0.78) at −1.25 eV. Within 1.5 eV of the Fermi level it is lowest (0.17) at +0.65 eV."]}, "run_times": {"this_property": ["Our DFT code, r²SCAN single point with density of states (12 atoms, 7×7×7 k-mesh, 12×12×12 k-mesh for the density of states, spin-polarised): 71 s on 16 vCPUs (AMD EPYC)."]}}